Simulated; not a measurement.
{"formula": "VOF3", "space_group": "P2_1/c", "property": "point defect", "of": {"defect": "V vacancy"}, "method": {"name": "r²SCAN+rVV10 supercell at one k-point, searched from several starting structures in PBEsol, corrected for its size, and set against HSE06's band edges", "program": "VASP 6.6.1, with our DFT code for the band edges and the permittivity, and pydefect 0.10.1 for the correction", "known_error": "This sort of defect wasn't checked systematically, but donors' levels deeper than 0.1 eV were 0.4 eV from measured ones on average, and anion vacancies' 0.6 eV; formation energies were 0.5 eV off for Schottky and Frenkel pairs, nearly all in halides, and a like calculation of neutral oxygen vacancies was 0.8 eV off."}, "notes": ["Charges from +3 to −5 were calculated, in a supercell of 80 atoms whose images lie 10.7 Å apart. There, at one mean-value k-point, away from Γ, VASP relaxed 55 defect structures with PBEsol, and then, with r²SCAN+rVV10, the best at each charge that the defect held. A relaxation stops, often at its first step in the second functional, once it is predicted to gain under 4 meV more in the first or 8 meV in the second, and that gain is counted. One that runs out of steps may have up to 50 meV left. The size correction (after Kumagai and Oba) uses a static permittivity of 3.7 to 6.4 by axis.", "Only the nearest neighbours are listed, so longer bonds may be left out.", "The remaining notes are on the crystal's structure and ground state.", "In our tests on thirteen oxides of pentavalent V, the gap in r²SCAN was from 13% narrower than the measured one to 30% wider, and more often wider."], "caution": "Some of these results are doubtful; see the notes after them.", "values": {"stable_charges": null, "transition_levels": null, "formation_energy_with_fermi_level_at_valence_band_top_eV": null, "formation_energy_with_fermi_level_in_mid_gap_eV": null}, "structure": {"cell": {"a": 5.483, "b": 4.991, "c": 9.255, "beta": 91.19}, "sites": [["V", "4e", 0.1746, 0.0836, 0.3758], ["O", "4e", 0.3029, 0.1664, 0.9406], ["F", "4e", 0.0478, 0.2066, 0.2102], ["F", "4e", 0.1537, 0.6365, 0.0458], ["F", "4e", 0.4105, 0.6105, 0.8146]], "relaxed_in": "r²SCAN+rVV10", "starting_structure": "a measured one from the Crystallography Open Database"}, "ground_state": {"method": "r²SCAN+rVV10", "program": "our DFT code", "energy_above_hull_meV_per_atom": 0, "magnetic_order": "none"}, "notes_on_the_results": {"notes": ["The band edges are HSE06's, by our DFT code, 5.4 eV apart. Aligned by the mean electrostatic potential, HSE06's valence-band top lies 0.89 eV below r²SCAN+rVV10's, and its conduction-band bottom 0.77 eV above r²SCAN+rVV10's, whose gap is 3.74 eV with the supercell's settings. Unless it is said below, a deep level stays put while those edges move, so its depth changes by that edge's shift.", "The defect's levels aren't settled, since at a charge of +2, −1, −3, −4 and −5 a run didn't finish or didn't settle.", "The study goes on without counting those runs of the defect, so none of the numbers below is settled. That leaves no calculated state at a charge of +2, −3, −4 and −5, though one there may be stable. It may lie far lower, so any formation energy below may be far too high, and any charge beyond those that were calculated is a guess. As the Fermi level rises through the gap, the defect's charge goes from 0 to −1, then −2. (0/−1) lies 3.13 eV above the valence-band top and 2.27 eV below the conduction-band bottom: its hole traps itself on a single O (one with 2 V neighbours). That comes from the closed shell's own orbital, counted from the band edge, which avoids the self-interaction that spreads such a carrier. This level moves with that edge, so HSE06's shift is no part of its depth. (−1/−2) lies 4.46 eV above the valence-band top and 0.94 eV below the conduction-band bottom.", "At a charge of −2, with one unpaired electron and 83% of the atoms' spin on one O, its nearest O (at first 1.55 Å away) moves about 0.4 Å inwards, and its 2 nearest F (at first 1.72 to 1.78 Å away) move by up to 0.3 Å outwards and 0.3 Å inwards, and one F and one O have formed a bond of 1.35 Å. At a charge of −1, one O atom nearby moves 1.4 Å, into the empty site, and then has 2 F at 1.40 to 1.45 Å. At a charge of 0 the defect has the trapped hole. 54% of its orbital is on one O, with 44% in all on three F nearby. The O's 2 bonds to V, of 3.54 to 3.58 Å, change by between −0.29 and +0.64 Å. The O moves 0.63 Å relative to those neighbours.", "Formation energy, not settled: 7.47 eV with the Fermi level in mid-gap (7.47 eV at the valence-band top and 4.26 eV at the conduction-band bottom), with a chemical potential, counted from the element at 0 K, of −6.64 eV for V, in equilibrium with solid VF₄ and solid VOF₂ from our own calculations. By these energies the crystal can't form from F₂ and O₂ at 1000 K and 1 bar (−1.09 eV for F and −1.10 eV for O), so the growth that needs the least of those gases is taken, whether or not it is the best.", "At a charge of 0 the defect can capture an electron from the conduction-band bottom, which frees 2.27 eV. Its luminescence isn't settled, since its levels aren't, so these numbers are only for information. The atoms then move, by 4.5 amu^½ Å in mass-weighted distance, and give 1.05 eV to phonons, so the emission peaks at 1.21 eV. Of that relaxation, 0.33 eV is the correction for the cell's size, mostly for the ions' polarisation beyond it. The motion and its forces are only those within the cell. By the forces that set off that motion, the phonons' mean energy is 76 meV, and so the Huang–Rhys factor is 14. That makes the band 0.66 eV wide at half its height in the cold, and 0.70 eV at 300 K. The two states' parabolas cross 0.35 eV up, which is the classical barrier to capture without light. Any error in HSE06's gap passes into these energies.", "At a charge of +2, −1, −3, −4 and −5 at least one starting structure didn't settle, or rearranged the whole cell, and is left out. At a charge of −3 or above, the vacancy's holes can bond the anions around it in many ways. So further starting structures brought those anions together, or moved one towards the empty site. The most promising new structures, if any, were also relaxed in r²SCAN+rVV10, and count where it finds them clearly lower. A still lower one isn't ruled out. At a charge of +1, r²SCAN+rVV10's own state would be stable. It is left out, since this method can't put a further hole's energy on the same footing as the trapped first one's, so the defect may well turn positive.", "These further numbers aren't settled. A state at a charge of +1 isn't counted, since this method can't put a further, loosely held hole on the same footing as the trapped first one. If it is counted, then by r²SCAN+rVV10's own states, at +3, +1, 0, −1 and −2, without the trapped one, (+1/0) lies 1.34 eV above the valence-band top."]}, "run_times": {"this_property": ["Our DFT code, r²SCAN single point (20 atoms, 36 k-points): 10 s on 4 vCPUs (AMD EPYC).", "Our DFT code, r²SCAN single point (20 atoms, 150 k-points): 8 s on 16 vCPUs (AMD EPYC).", "Our DFT code, r²SCAN single point with band energies, 2 runs (20 atoms, 36 k-points): 7 s (bands at 46 k-points) and 9 s (bands at 93 k-points) on 16 vCPUs (AMD EPYC).", "Our DFT code, r²SCAN single point with band energies (20 atoms, 72 k-points, bands at 4 k-points): 16 s on 4 vCPUs (AMD EPYC).", "Our DFT code, HSE06 single point with band energies (20 atoms, 24 k-points, bands at 5 k-points): 71 s on 16 vCPUs (AMD EPYC).", "Our DFT code, r²SCAN DFPT Γ-point phonons, permittivity and Born charges with their ground state (20 atoms, 36 k-points, further k-points of its own for the field's response): 46 s on 16 vCPUs (AMD EPYC).", "pydefect, finite-size charge corrections, 58 runs: 2 to 4 s each on 4 vCPUs, summing to 2.4 min.", "Its runs, timed or not, include those on the perfect crystal, and any on an element, but not those behind its hull of competing phases."]}}